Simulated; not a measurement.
{"formula": "KPbTiCl6", "space_group": "Cc", "property": "Bader charges", "method": {"name": "r²SCAN+U+rVV10 (U = 1.4 eV on Ti), with Bader's analysis of the density", "program": "our DFT code", "known_error": "In our tests on over 100 crystals, our DFT code's and VASP's mean charges of an element differed by 0.01 e in the median, and by about 0.3 e at most, in perchlorates, where our DFT code's match a calculation with all the electrons."}, "notes": ["A Bader charge is not an oxidation state: in a salt it's usually smaller, and in an alloy it also counts how the atoms share the space.", "Our own script averages the atoms' charges, and gives any maximum of the density on a bond between two like atoms of a non-metal or metalloid to those atoms.", "The values leave out spin–orbit coupling.", "The remaining notes are on the crystal's structure and ground state.", "In our tests on five chlorides and bromides, the gap in r²SCAN with a U was up to 1.5 eV too narrow.", "r²SCAN+U+rVV10 can choose the wrong magnetic order, or give one to a crystal that really has none.", "A U can give moments to a compound with one d electron that really has none, as it does the metal SrVO₃, and VO₂, whose ions really pair.", "With a U, an order of the d orbitals can distort a crystal far more than it really does."], "caution": "The crystal's structure or ground state is in some doubt; see the notes after the results.", "structure": {"cell": {"a": 6.97, "b": 11.838, "c": 11.243, "beta": 90.61}, "sites": [["K", "4a", 0, 0, 0], ["Pb", "4a", 0.0047, 0.3274, 0.2003], ["Ti", "4a", 0.4986, 0.1647, 0.1534], ["Cl", "4a", 0.0762, 0.1724, 0.767], ["Cl", "4a", 0.2099, 0.1179, 0.2644], ["Cl", "4a", 0.2129, 0.4624, 0.7638], ["Cl", "4a", 0.2696, 0.2808, 0.5253], ["Cl", "4a", 0.2795, 0.2779, 0.0274], ["Cl", "4a", 0.4401, 0.0041, 0.0246]], "relaxed_in": "r²SCAN+U+rVV10 (U = 1.4 eV on Ti)", "starting_structure": "a calculated one from the Alexandria database"}, "values": {"mean_charges_e": {"K": 0.88, "Pb": 1.35, "Ti": 1.92, "Cl": -0.69}, "mean_basin_volumes_Å3": {"K": 20.9, "Pb": 25.5, "Ti": 9.5, "Cl": 29.3}}, "ground_state": {"method": "r²SCAN+U+rVV10", "program": "our DFT code", "energy_above_hull_meV_per_atom": 14, "magnetic_order": "ferromagnetic", "kind_of_order_is_decided_in_this_method": false}, "notes_on_the_results": {"notes": ["The remaining notes are on the crystal's structure and ground state.", "The crystal's relaxation moved far from the starting structure.", "The crystal's relaxation began in space group P-31c with 18 atoms in the primitive cell, and didn't keep that symmetry.", "The magnetic order is undecided, since the lowest states are too close to rank with confidence.", "The gap depends on the order: in r²SCAN+U+rVV10 and on the same k-points, another state, with opposed spins and no net moment, has a gap that is 0.07 eV wider."]}, "run_times": {"this_property": ["Our DFT code, r²SCAN+U+rVV10 single point with Bader charges (18 atoms, 96 k-points, spin-polarised): 63 s on 16 vCPUs (AMD EPYC)."]}}